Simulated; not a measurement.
{"title": "Selective deposition: binding and first reactions of butanal on amorphous HfO₂ with 6.7 OH per nm²", "notation": "A star marks what is bound to the surface. ·H marks a molecule or ligand that has taken up a hydrogen.", "series": [{"series": "Selective deposition: butanal on each surface", "what_changes": "the surface"}, {"series": "Selective deposition: each inhibitor on amorphous HfO₂ with 6.7 OH per nm²", "what_changes": "the inhibitor"}], "method": {"slab": "The slab was cut from a glass that the learned potential PET-MAD-S 1.6 quenched from the melt, and that r²SCAN+rVV10 relaxed to zero stress. Its lower part is held, and carries three split water molecules. That potential placed the water, and annealed the slab, and r²SCAN+rVV10 then chose among several forms. For this record DFT relaxed all but the 49 held atoms of the slab's 105 (Hf₂₈H₁₄O₆₃), in a periodic cell of 11.05 by 10.82 Å at 92° (1.19 nm²) that is 32.5 Å high.", "dft": "Plane-wave PAW DFT in our DFT code, with a cutoff of 540 eV (around which the plane waves fade out), the Γ point alone, Gaussian smearing of 0.01 eV and a dipole correction. Each gas is one molecule in a box, at the same cutoff. Structures were converged on r²SCAN+rVV10's own forces, to 0.03 eV/Å unless a doubt says otherwise, by our optimiser, in which a learned potential only chooses the next point. Each energy is then a single point with a search for lower electronic states, magnetic ones included. The values in HSE06-D3(BJ), optB88-vdW, rev-vdW-DF2 and ωB97M-V are such single points on r²SCAN+rVV10's structures, and not those methods' own minima or saddles. VASP 6.6.1 repeated r²SCAN+rVV10's single points, with its own PAW datasets and a cutoff of 600 eV.", "search_for_poses": "Poses of the whole molecule were proposed by the learned potential PET-MAD-S 1.6.0 and another learned potential, from 240 starts and by brief heating. DFT relaxed 6 of the lowest. The bound state is the lowest that stayed whole, of those and of the reactions' own starts, and a lower one may exist.", "search_for_reactions": "The sorts of reaction were chosen by rule, from the molecule's groups and the face's sites. Each was searched with the potential PET-MAD (PET-MAD-S 1.6, learned from r²SCAN without spin), with D3(BJ) added, from many docked starts at a few sites of each kind and from the lowest poses, by climbing from half-made bonds and by driving them. A second search with a learned potential proposed further paths. DFT followed the likeliest paths of the likeliest sorts, going by their tops and by how firmly their products are held. A product is its own path's, and a lower one may lie at another site. A saddle has a negative curvature in DFT, and was followed down on both sides. No barrier was searched for between the gas, the bound state and a path's own start, unless its outcome or doubts say so. A lower path, or another reaction altogether, may exist.", "warnings": "The optimiser's points go through the program's interface for dynamics, which can warn of a trajectory's energy whenever the search jumps to an unrelated structure. A real change of electronic state at a given structure shows against its single point, and is then listed as a doubt.", "states": "All of these are r²SCAN+rVV10's, unless a key names another method. An atom's number is its place in the cell, and a bonded neighbour is any atom within about 1.3 times the sum of the covalent radii, which at a saddle can be a mere contact. Energies count from the surface before the step, with any arriving gas far away. An imaginary wavenumber is from DFT's curvature along a direction that the optimiser's model gave, so its size is a lower limit. A slab's gap and edges are those of the whole thin slab at its k-points, surface states and underside included, so they aren't the material's own. Where a molecule has no bound empty level, its LUMO is a state of its box. The dipole is the whole cell's, and is positive where its positive end is on top. Lists of vibrations hold the other atoms still, and so can give a smaller imaginary one. Positions are those of the molecule and the atoms that hold it, with the vacuum along +z."}, "known_errors": ["This method's transition states missed our check against measurements: r²SCAN+rVV10 put 18 of 19, mostly of small molecules on silicon and metals, lower against the gas than experiments do, and was off by 0.38 eV on average (76% of their mean size, or 3.7 decades in a rate at 250 °C), and rev-vdW-DF2 by 0.30 eV (59%). A second check judged r²SCAN+rVV10's mean errors by pass marks that we fixed beforehand. Its measurements are mostly of small molecules, and its desorptions mostly of weakly bound ones, near 200 K. The 55 free-energy barriers to desorption from metals were 22% off, mostly too high, which passes, but is no better than guessing one value for all (rev-vdW-DF2 was 30% off, mostly too low, and misses). Without Au and Ag r²SCAN+rVV10's error is 32%, which would miss. The 31 on bare oxides and graphite were 18% off, which passes (rev-vdW-DF2 was 29% off, and misses). The 20 prefactors of desorption were 1.5 decades off, mostly too high, which only just passes, but is no better than guessing one value for all. The 16 free-energy barriers to a first reaction on metals were 26% off, mostly too low, which misses (rev-vdW-DF2 was 26% off, mostly too low, and misses). The 14 free-energy barriers to a layer's decomposition on metals were 51% off, mostly too high, which misses, and is no better than guessing one value for all (rev-vdW-DF2 was 50% off, and misses). The worst was four times too high, in a perfect layer that left its fragments no free site, and 3 more layers gave no value. The 10 chances that a precursor reacts at a collision were 4.2 decades off, too high in 8, which misses, and is no better than guessing one value for all (rev-vdW-DF2 was 4.0 decades off, too high in 8, and misses). About half of those references are our estimates from the dose that saturates a face, whereas the calculation is for its best site. The 12 chances that H₂ or CH₄ reacts at a collision with a metal were 1.6 decades off, too high in 12, which passes (rev-vdW-DF2 was 1.0 decades off, too high in 10, and passes). The 43 full layers' densities were 27% off, which misses. On metals the outcome was right for 42 of 43 molecules that react on heating, and 18 of 27 that leave whole, which misses. Another 5 of its slowest cases hadn't ended. No rate was checked for a precursor of Mo, Ru or Hf, on a native oxide, or for any precursor on a layer.", "In r²SCAN+rVV10, 39 bound states moved by 0.02 eV on average (1% of the binding), and by 0.2 eV at most. The tops of 34 fastest reactions moved by 0.11 eV (11% of the barrier): four were lower by 0.1 to 0.5 eV, and three were higher, the worst by 0.8 and 1.2 eV. Once a slower reaction's top fell by 0.5 eV, which made it the fastest. Both searches share their potentials and their rules for sites, so they can miss the same path.", "Outside the rates, energies are electronic ones, extrapolated to no smearing, with no zero-point, thermal or entropy terms and no spin–orbit coupling. They hold for this slab and coverage, and the slab's size wasn't varied for this case.", "The face is one ideal slab, without steps, defects or impurities other than any that its description names, and it carries one such molecule in each cell.", "These are calculated steps on ideal slabs, and no forecast of whether or where a film grows, even where the methods agree. A rule that we built on such steps called 22 of 50 published cases of selective deposition rightly (44%), where always saying “no selectivity” gets 25."], "doubts": ["This is one patch of 1.2 nm² of one glass, whose sites differ from each other and from other patches'."], "binding": {"value": {"quantity": "adsorption energy, which is negative where it binds. With its sign turned it's the barrier to desorption, if none lies in the way of adsorption", "eV": {"r²SCAN+rVV10": -1.22, "HSE06-D3(BJ)": -1.23, "optB88-vdW": -1.24, "rev-vdW-DF2": -1.01, "ωB97M-V": -1.28, "r²SCAN+rVV10 in VASP": -1.24}, "agreement": "The slab's 5 methods with dispersion agree on the sign, and span 0.27 eV, or 22% of r²SCAN+rVV10's value."}, "relaxed_poses_above_the_lowest_in_r²SCAN+rVV10_eV": "0.00 (it reacted), 0.00, 0.04, 0.05, 0.18 (it reacted), 0.31. These are the relaxations' own energies, before any search for a lower magnetic state.", "held_by": "1 bond between its O and the face's Hf", "shortest_distances_Å": {"its O to the face's Hf": 2.38}, "states": {"the surface alone": {"bonded_neighbours_Å": {"Hf73": "O59 1.95, O63 2.05, O76 2.08, O77 2.09, O66 2.20, O67 2.23"}, "bader_charges_e": {"Hf73": 2.67}, "gap_eV": {"r²SCAN+rVV10": 4.29, "HSE06-D3(BJ)": 5.31}, "band_edges_from_the_vacuum_eV": {"r²SCAN+rVV10": {"highest_filled": -5.69, "lowest_empty": -1.4}, "HSE06-D3(BJ)": {"highest_filled": -6.39, "lowest_empty": -1.07}}, "dipole_e_Å": 0.45}, "the free molecule": {"bonded_neighbours_Å": {"C109": "H118 1.11, O110 1.20, C108 1.50", "O110": "C109 1.20"}, "bader_charges_e": {"C109": 1.07, "O110": -1.17}, "homo_lumo_gap_eV": {"r²SCAN+rVV10": 4.53, "HSE06-D3(BJ)": 5.95}}, "the bound molecule": {"bonded_neighbours_Å": {"Hf73": "O59 2.00, O63 2.07, O76 2.08, O77 2.11, O66 2.22, O67 2.26, O110 2.38", "C109": "H118 1.11, O110 1.22, C108 1.48", "O110": "C109 1.22, Hf73 2.38"}, "bader_charges_e": {"Hf73": 2.71, "C109": 1.0, "O110": -1.21, "sum over the atoms from the gas": 0.0}, "gap_eV": {"r²SCAN+rVV10": 2.92, "HSE06-D3(BJ)": 4.17}, "dipole_e_Å": 0.64}}, "vibrations": {"method": "r²SCAN+rVV10, harmonic, with imaginary wavenumbers written as negative", "moving_atoms": "C4H8O", "zero_point_energy_less_the_reactants_eV": 0.05, "wavenumbers_per_cm": [3099, 3083, 3039, 3012, 2992, 2988, 2941, 2921, 1726, 1504, 1492, 1488, 1423, 1410, 1399, 1383, 1322, 1303, 1254, 1158, 1136, 1051, 978, 958, 873, 810, 716, 672, 374, 279, 257, 232, 178, 146, 142, 110, 79, 68, 54]}, "positions_Å": "O59 6.69 10.46 13.53; O63 8.55 12.52 14.22; O66 6.23 12.68 15.08; O67 7.95 8.76 14.86; Hf73 7.63 10.96 15.23; O76 9.65 10.51 15.39; O77 6.12 10.59 16.64; C106 8.38 16.25 18.96; C107 8.12 14.86 18.40; C108 9.42 14.13 18.08; C109 9.27 12.86 17.34; O110 8.19 12.37 17.06; H111 7.45 16.79 19.15; H112 8.96 16.85 18.24; H113 8.95 16.21 19.89; H114 7.55 14.26 19.13; H115 7.52 14.91 17.49; H116 10.03 13.93 18.97; H117 10.07 14.76 17.45; H118 10.20 12.35 17.01"}, "reactions": [{"sort": "loss of a proton from the carbon next to its C=O", "equation": "butanal → C₄H₇O* + H*, as an enolate", "reacting_bonds": {"where_the_path's_search_began": "with the molecule's H brought to an OH bonded to one Hf, and its O to a Hf atom bonded to six O", "bonds_to_form": ["H117–O100", "O110–Hf73"], "bonds_to_break": ["C108–H117"]}, "outcome": "One saddle was found on the path. The product has a lower form, which a learned potential found and DFT relaxed, and the way to it wasn't calculated. The reaction energy is that form's.", "values": [{"quantity": "barrier, from the bound molecule to the highest saddle", "eV": {"r²SCAN+rVV10": 0.86, "HSE06-D3(BJ)": 0.96, "optB88-vdW": 0.95, "rev-vdW-DF2": 0.85, "ωB97M-V": 1.2, "r²SCAN+rVV10 in VASP": 0.86}, "agreement": "The slab's 5 methods with dispersion span 0.35 eV, or 41% of r²SCAN+rVV10's value."}, {"quantity": "energy of the highest saddle, from the reactants apart", "eV": {"r²SCAN+rVV10": -0.36, "HSE06-D3(BJ)": -0.27, "optB88-vdW": -0.28, "rev-vdW-DF2": -0.16, "ωB97M-V": -0.08, "r²SCAN+rVV10 in VASP": -0.38}, "agreement": "The slab's 5 methods with dispersion agree on the sign, and span 0.28 eV, or 78% of r²SCAN+rVV10's value."}, {"quantity": "reaction energy with all the products on the surface, from the reactants apart", "eV": {"r²SCAN+rVV10": -0.99, "HSE06-D3(BJ)": -1.02, "optB88-vdW": -0.91, "rev-vdW-DF2": -0.76, "ωB97M-V": -0.86, "r²SCAN+rVV10 in VASP": -1.01}, "agreement": "The slab's 5 methods with dispersion agree on the sign, and span 0.26 eV, or 26% of r²SCAN+rVV10's value."}], "states": [{"state": "the path's start", "is": "a minimum", "energy_eV": -0.96, "lengths_Å": {"H117–O100": 3.27, "O110–Hf73": 2.38, "C108–H117": 1.09}, "bonded_neighbours_Å": {"Hf73": "O59 2.00, O63 2.06, O76 2.08, O77 2.12, O66 2.21, O67 2.27, O110 2.38", "O100": "H101 0.97, Hf71 2.01", "C108": "H117 1.09, H116 1.10, C109 1.48, C107 1.54", "O110": "C109 1.22, Hf73 2.38", "H117": "C108 1.09"}, "bader_charges_e": {"Hf73": 2.71, "O100": -1.28, "C108": 0.03, "O110": -1.21, "H117": 0.04, "sum over the atoms from the gas": 0.02}, "gap_eV": {"r²SCAN+rVV10": 2.8, "HSE06-D3(BJ)": 4.02}, "dipole_e_Å": 0.84}, {"state": "the saddle", "is": "a saddle", "energy_eV": -0.36, "lengths_Å": {"H117–O100": 1.28, "O110–Hf73": 2.19, "C108–H117": 1.37}, "angles_deg": {"C108–H117–O100": 168}, "imaginary_wavenumber_per_cm": 956, "bonded_neighbours_Å": {"Hf73": "O59 2.03, O63 2.07, O76 2.09, O77 2.17, O110 2.19, O66 2.22, O67 2.33", "O100": "H101 0.98, Hf71 2.10", "C108": "H116 1.09, H117 1.37, C109 1.40, C107 1.52", "O110": "C109 1.27, Hf73 2.19", "H117": "C108 1.37"}, "bader_charges_e": {"Hf73": 2.74, "O100": -1.26, "C108": -0.17, "O110": -1.28, "H117": 0.44, "sum over the atoms from the gas": -0.09}, "gap_eV": {"r²SCAN+rVV10": 4.07, "HSE06-D3(BJ)": 5.14}, "dipole_e_Å": 0.66}, {"state": "the path's end", "is": "a minimum", "energy_eV": -0.66, "lengths_Å": {"H117–O100": 0.98, "O110–Hf73": 2.06, "C108–H117": 2.18}, "bonded_neighbours_Å": {"Hf73": "O110 2.06, O59 2.08, O63 2.08, O76 2.09, O77 2.17, O66 2.22, O67 2.39", "O100": "H117 0.98, H101 1.02, Hf71 2.18", "C108": "H116 1.09, C109 1.35, C107 1.50", "O110": "C109 1.32, Hf73 2.06", "H117": "O100 0.98"}, "bader_charges_e": {"Hf73": 2.74, "O100": -1.3, "C108": -0.12, "O110": -1.28, "H117": 0.62, "sum over the atoms from the gas": -0.1}, "gap_eV": {"r²SCAN+rVV10": 3.68, "HSE06-D3(BJ)": 4.4}, "dipole_e_Å": 0.54}, {"state": "the settled product", "bonded_neighbours_Å": {"Hf73": "O110 2.05, O76 2.07, O59 2.08, O63 2.08, O77 2.17, O66 2.23, O67 2.39", "O100": "H117 0.96, H101 1.09, Hf71 2.17", "C108": "H116 1.09, C109 1.35, C107 1.50", "O110": "C109 1.31, Hf73 2.05", "H117": "O100 0.96"}, "bader_charges_e": {"Hf73": 2.73, "O100": -1.27, "C108": -0.1, "O110": -1.28, "H117": 0.61}, "gap_eV": {"r²SCAN+rVV10": 3.73}, "dipole_e_Å": 0.54}], "vibrations_at_its_top": {"method": "r²SCAN+rVV10, harmonic, with imaginary wavenumbers written as negative", "moving_atoms": "C4H9O2", "zero_point_energy_less_the_reactants_eV": -0.07, "wavenumbers_per_cm": [3353, 3094, 3083, 3075, 3064, 3031, 3008, 2974, 1607, 1494, 1493, 1487, 1472, 1441, 1386, 1381, 1339, 1291, 1225, 1163, 1099, 1076, 1049, 1021, 1006, 892, 833, 799, 790, 685, 618, 485, 368, 346, 296, 276, 243, 197, 167, 146, 87, 79, 63, 41, -954]}, "positions_Å": {"the saddle": "O59 6.98 -0.36 13.58; O63 8.83 1.74 14.31; O66 6.54 1.93 15.15; O67 8.21 -2.10 14.93; Hf71 7.79 -4.15 15.36; Hf73 7.90 0.18 15.31; O76 9.93 -0.32 15.27; O77 6.11 -0.22 16.46; O100 7.20 -3.37 17.21; H101 6.55 -3.88 17.76; C106 10.99 -1.52 19.24; C107 9.92 -2.00 18.27; C108 8.51 -1.62 18.70; C109 8.01 -0.35 18.36; O110 8.45 0.39 17.42; H111 11.98 -1.79 18.88; H112 10.86 -1.97 20.23; H113 10.95 -0.43 19.36; H114 10.11 -1.52 17.31; H115 9.99 -3.07 18.12; H116 8.20 -1.96 19.69; H117 7.73 -2.44 17.92; H118 7.12 0.00 18.91", "the settled product": "O59 6.98 -0.37 13.60; O63 8.85 1.72 14.23; O66 6.53 1.93 15.09; O67 8.20 -2.13 14.96; Hf71 7.79 -4.19 15.31; Hf73 7.94 0.22 15.35; O76 9.94 -0.34 15.32; O77 6.21 -0.28 16.55; O100 7.06 -3.56 17.25; H101 6.37 -4.19 17.81; C106 10.11 4.25 18.74; C107 8.83 3.89 17.98; C108 8.01 2.85 18.67; C109 7.89 1.57 18.24; O110 8.41 1.09 17.14; H111 10.75 3.37 18.83; H112 9.88 4.59 19.75; H113 10.66 5.04 18.23; H114 8.24 4.81 17.83; H115 9.08 3.52 16.98; H116 7.60 3.08 19.65; H117 7.26 -2.73 17.70; H118 7.31 0.87 18.85"}}, {"sort": "addition of its C=O across an anion and a cation of the face's", "equation": "butanal → butanal*, bound by its C and its O", "reacting_bonds": {"where_the_path's_search_began": "with the molecule's C brought to an O atom bonded to three Hf, and its O to a Hf atom bonded to six O, across the bond between those", "bonds_to_form": ["C109–O76", "O110–Hf73"], "bonds_free_to_break_or_stay": ["O76–Hf73"]}, "outcome": "One saddle was found on the path.", "values": [{"quantity": "barrier, from the bound molecule to the highest saddle", "eV": {"r²SCAN+rVV10": 0.37, "HSE06-D3(BJ)": 0.43, "optB88-vdW": 0.43, "rev-vdW-DF2": 0.38, "ωB97M-V": 0.48, "r²SCAN+rVV10 in VASP": 0.36}, "agreement": "The slab's 5 methods with dispersion span 0.11 eV, or 30% of r²SCAN+rVV10's value."}, {"quantity": "energy of the highest saddle, from the reactants apart", "eV": {"r²SCAN+rVV10": -0.85, "HSE06-D3(BJ)": -0.8, "optB88-vdW": -0.81, "rev-vdW-DF2": -0.63, "ωB97M-V": -0.8, "r²SCAN+rVV10 in VASP": -0.88}, "agreement": "The slab's 5 methods with dispersion agree on the sign, and span 0.22 eV, or 26% of r²SCAN+rVV10's value."}, {"quantity": "reaction energy with all the products on the surface, from the reactants apart", "eV": {"r²SCAN+rVV10": -0.92, "HSE06-D3(BJ)": -0.95, "optB88-vdW": -0.81, "rev-vdW-DF2": -0.67, "ωB97M-V": -0.93, "r²SCAN+rVV10 in VASP": -0.95}, "agreement": "The slab's 5 methods with dispersion agree on the sign, and span 0.28 eV, or 30% of r²SCAN+rVV10's value."}], "states": [{"state": "the saddle", "is": "a saddle", "energy_eV": -0.85, "lengths_Å": {"C109–O76": 1.84, "O110–Hf73": 2.17, "O76–Hf73": 2.19}, "angles_deg": {"Hf73–O76–C109": 87, "O76–Hf73–O110": 68}, "imaginary_wavenumber_per_cm": 189, "bonded_neighbours_Å": {"Hf73": "O59 2.04, O63 2.07, O77 2.11, O110 2.17, O76 2.19, O66 2.20, O67 2.24, C109 2.78", "O76": "Hf69 2.15, Hf60 2.17, Hf73 2.19", "C109": "H118 1.10, O110 1.28, C108 1.50, Hf73 2.78", "O110": "C109 1.28, Hf73 2.17"}, "bader_charges_e": {"Hf73": 2.73, "O76": -1.25, "C109": 1.0, "O110": -1.28, "sum over the atoms from the gas": -0.15}, "gap_eV": {"r²SCAN+rVV10": 4.23, "HSE06-D3(BJ)": 5.33}, "dipole_e_Å": 0.49}, {"state": "the path's end", "is": "a minimum", "energy_eV": -0.92, "lengths_Å": {"C109–O76": 1.54, "O110–Hf73": 2.08, "O76–Hf73": 2.27}, "bonded_neighbours_Å": {"Hf73": "O59 2.07, O63 2.08, O110 2.08, O77 2.10, O66 2.19, O67 2.23, O76 2.27, C109 2.71", "O76": "C109 1.54, Hf60 2.21, Hf69 2.22, Hf73 2.27", "C109": "H118 1.11, O110 1.34, O76 1.54, C108 1.51, Hf73 2.71", "O110": "C109 1.34, Hf73 2.08"}, "bader_charges_e": {"Hf73": 2.72, "O76": -1.25, "C109": 1.03, "O110": -1.26, "sum over the atoms from the gas": -0.17}, "gap_eV": {"r²SCAN+rVV10": 4.32, "HSE06-D3(BJ)": 5.44}, "dipole_e_Å": 0.4, "other_bonds_since_the_reactants": "Hf73–C109 formed"}]}, {"sort": "addition of the face's O–H across its C=O bond", "equation": "O–H* + butanal → O–(butanal·H)*", "reacting_bonds": {"where_the_path's_search_began": "at an OH bonded to one Hf, with the proton of a neighbour, an OH bonded to two Hf", "bonds_to_form": ["H95–O110", "C109–O103"], "bonds_to_break": ["O94–H95"], "pairs_that_the_search_drew_together": ["H104–O94"], "bonds_free_to_break_or_stay": ["O103–H104"]}, "outcome": "One saddle was found on the path. At the path's start the molecule's C had already bonded to the face. Driven back in DFT, that met no clear barrier.", "doubts": ["Some of these results are doubtful; see the notes after them."], "values": [{"quantity": "barrier, from the bound molecule to the highest saddle", "eV": {"HSE06-D3(BJ)": 0.68, "optB88-vdW": 0.79, "rev-vdW-DF2": 0.6, "ωB97M-V": 0.9, "r²SCAN+rVV10 in VASP": 0.63}}, {"quantity": "energy of the highest saddle, from the reactants apart", "eV": {"HSE06-D3(BJ)": -0.55, "optB88-vdW": -0.45, "rev-vdW-DF2": -0.41, "ωB97M-V": -0.38, "r²SCAN+rVV10 in VASP": -0.61}}, {"quantity": "reaction energy with all the products on the surface, from the reactants apart", "eV": {"r²SCAN+rVV10": -0.75, "HSE06-D3(BJ)": -0.75, "optB88-vdW": -0.62, "rev-vdW-DF2": -0.56, "ωB97M-V": -0.6, "r²SCAN+rVV10 in VASP": -0.76}, "agreement": "The slab's 5 methods with dispersion agree on the sign, and span 0.19 eV, or 25% of r²SCAN+rVV10's value."}], "states": [{"state": "the saddle", "is": "a saddle", "lengths_Å": {"H95–O110": 1.21, "C109–O103": 1.44, "O94–H95": 1.2, "H104–O94": 3.4, "O103–H104": 1.03}, "angles_deg": {"O94–H95–O110": 147, "H104–O103–C109": 120}, "imaginary_wavenumber_per_cm": 814, "bonded_neighbours_Å": {"O94": "H95 1.20, Hf84 2.02, Hf55 2.11", "H95": "O94 1.20, O110 1.21, Hf55 2.24", "O103": "H104 1.03, C109 1.44, Hf55 2.22", "H104": "O103 1.03", "C109": "H118 1.10, O110 1.40, O103 1.44, C108 1.52, Hf55 2.86", "O110": "H95 1.21, C109 1.40, Hf55 2.34"}, "bader_charges_e": {"O94": -1.32, "H95": 0.63, "O103": -1.23, "H104": 0.66, "C109": 1.04, "O110": -1.22, "sum over the atoms from the gas": -0.1}, "gap_eV": {"r²SCAN+rVV10": 4.31, "HSE06-D3(BJ)": 5.23}, "dipole_e_Å": 0.61, "other_bonds_since_the_reactants": "Hf24–O51, Hf55–H95, Hf55–C109 and Hf55–O110 formed, and O51–Hf55 parted"}, {"state": "the path's end", "is": "a minimum", "energy_eV": -0.75, "lengths_Å": {"H95–O110": 0.99, "C109–O103": 1.43, "O94–H95": 1.73, "H104–O94": 3.35, "O103–H104": 1.04}, "bonded_neighbours_Å": {"O94": "Hf55 1.99, Hf84 2.00", "H95": "O110 0.99", "O103": "H104 1.04, C109 1.43, Hf55 2.23", "H104": "O103 1.04", "C109": "H118 1.09, O110 1.40, O103 1.43, C108 1.52", "O110": "H95 0.99, C109 1.40"}, "bader_charges_e": {"O94": -1.3, "H95": 0.62, "O103": -1.24, "H104": 0.66, "C109": 1.05, "O110": -1.2, "sum over the atoms from the gas": -0.06}, "gap_eV": {"r²SCAN+rVV10": 4.28, "HSE06-D3(BJ)": 5.19}, "dipole_e_Å": 0.66, "other_bonds_since_the_reactants": "O51–Hf55 parted"}], "notes_on_the_results": {"doubts": ["A neighbouring proton served, and at the path's end its group hasn't got the reacting group's own in return.", "By the path's start, Hf24–O51 formed too. The energies include that."]}}], "other_sorts_that_were_searched": [{"sort": "a reaction in which its C bonds to the face's O", "equation": "butanal → C₄H₈O*, with new covalent bonds", "outcome": "A proposed pose had this reaction, but DFT found no way to it from the gas."}], "rates": {"about": "Rates are by transition-state theory, from each named method's energies on r²SCAN+rVV10's structures, with a value for each temperature. The spread is the range of the methods' logarithms. rev-vdW-DF2 and optB88-vdW are close kin, so their agreement shows little. Gases are ideal, with their translation, rigid rotation, symmetry number and spin. Calculated vibrations are r²SCAN+rVV10's harmonic ones, of the whole molecule and of the surface's light atoms that it engages. A small imaginary one counts as real, and any under 50 cm⁻¹ is raised to that. Estimated vibrations come from a rule of ours, which turns a gas's rigid motions into soft vibrations and is fitted to calculated ones, so their prefactors are only typical ones. On 919 calculated states, most of them outside that fit, it misses the free energy's thermal part by 12% on average (about 13-fold in a rate at 280 °C), and by far more with bulky ligands, so it's shifted to match a like calculated state where there is one. Every site is taken to cover 0.2 nm², to match the calculated one, to ignore its neighbours and to trap each molecule that strikes it while it's empty. Desorption follows from that by detailed balance. “At once” marks a constant over kT/h, about 10¹³ s⁻¹, where this theory fails and no spread is given. A reaction's rate is how fast an unreacted site is converted for good, if that were its only reaction. A product can fall back until its by-product leaves, or until a further step uses it up, which is assumed to take a second. Only the time that a site spends unreacted is counted, so a rate can exceed that step's. The rate includes the wait for a molecule, so it can't exceed the collisions, and methods that all reach that limit may still differ on the barrier. Tunnelling, other conformers and a weakly bound molecule's free gliding are left out, so the spread isn't the whole error. These are single steps on an ideal face, and not rates of growth.", "celsius": [150, 250, 350, 450], "gas_pressure_Pa": 10, "log10_collisions_with_a_site_per_second": [4.5, 4.4, 4.4, 4.4], "the_whole_molecule": {"vibrations": "calculated", "entropy_of_adsorption_J_per_mol_K_at_250_C_and_1_bar": -183, "desorption": {"log10_prefactor_per_second_at_250_C": 17.8, "log10_rate_constant_per_second": {"r²SCAN+rVV10": [4.5, 7.1, 8.8, 10.0], "rev-vdW-DF2": [7.0, 9.1, 10.5, 11.5], "optB88-vdW": [4.4, 7.0, 8.7, 9.9], "HSE06-D3(BJ)": [4.5, 7.0, 8.7, 9.9], "ωB97M-V": [3.9, 6.5, 8.3, 9.6], "spread": [3.1, 2.6, 2.2, 1.9]}}, "log10_share_of_sites_taken_if_it_did_not_react": {"r²SCAN+rVV10": [-0.3, -2.7, -4.4, -5.6], "rev-vdW-DF2": [-2.6, -4.7, -6.1, -7.1], "optB88-vdW": [-0.3, -2.5, -4.3, -5.5], "HSE06-D3(BJ)": [-0.3, -2.6, -4.3, -5.6], "ωB97M-V": [-0.1, -2.1, -3.9, -5.2], "spread": [2.5, 2.6, 2.2, 1.9]}}, "reactions": [{"equation": "butanal → C₄H₇O* + H*, as an enolate", "note": "By r²SCAN+rVV10 at 150 °C its product mostly falls back, so its rate rests on the assumed further step, and would be higher if that is quicker.", "vibrations": "calculated", "over_its_transition_state_from_the_bound_molecule": {"log10_prefactor_per_second_at_250_C": 12.6, "log10_rate_constant_per_second": {"r²SCAN+rVV10": [3.7, 5.4, 6.5, 7.4], "rev-vdW-DF2": [3.8, 5.5, 6.6, 7.4], "optB88-vdW": [5.8], "HSE06-D3(BJ)": [5.8], "ωB97M-V": [-0.3, 2.1, 3.8, 5.0]}}, "log10_reverse_rate_constant_per_second": {"r²SCAN+rVV10": [7.2, 8.1, 8.7], "rev-vdW-DF2": [6.2, 7.4, 8.3, 8.9], "optB88-vdW": [6.0, 7.2, 8.1, 8.7], "HSE06-D3(BJ)": [7.1, 7.9], "ωB97M-V": [4.2, 5.8, 6.9, 7.7]}, "log10_rate_of_first_reaching_its_product_per_site_per_second": {"r²SCAN+rVV10": [3.3, 2.7, 2.1, 1.7], "rev-vdW-DF2": [1.2, 0.8, 0.5, 0.3], "optB88-vdW": [2.3, 2.0, 1.5, 1.2], "HSE06-D3(BJ)": [2.3, 1.9, 1.4, 1.1], "ωB97M-V": [-0.4, 0.0, -0.1, -0.2], "spread": [3.7, 2.7, 2.2, 1.9]}, "log10_rate_per_site_per_second_if_it_were_the_only_reaction": {"rev-vdW-DF2": [-5.0, -7.8, -8.6], "optB88-vdW": [-3.6, -6.6, -7.5], "HSE06-D3(BJ)": [-2.3, -4.2, -5.7, -6.8], "ωB97M-V": [-4.6, -5.8, -7.9]}}, {"equation": "butanal → butanal*, bound by its C and its O", "note": "By r²SCAN+rVV10 at 150 °C its product mostly falls back, so its rate rests on the assumed further step, and would be higher if that is quicker.", "vibrations": "calculated and estimated", "over_its_transition_state_from_the_bound_molecule": {"log10_prefactor_per_second_at_250_C": 12.2, "log10_rate_constant_per_second": {"r²SCAN+rVV10": [7.7, 8.6, 9.2, 9.6], "rev-vdW-DF2": [7.7, 8.5, 9.1, 9.5], "optB88-vdW": [7.1, 8.1, 8.7, 9.2], "HSE06-D3(BJ)": [8.0, 8.7, 9.2], "ωB97M-V": [6.5, 7.6, 8.3, 8.8]}}, "log10_rate_per_site_per_second_if_it_were_the_only_reaction": {"r²SCAN+rVV10": [-3.9, -5.6, -6.9, -7.8], "rev-vdW-DF2": [-6.6, -8.0, -8.9, -9.5], "optB88-vdW": [-5.2, -6.6, -7.7, -8.5], "HSE06-D3(BJ)": [-3.6, -6.6, -7.6], "ωB97M-V": [-4.3, -5.5, -6.8, -7.7]}}, {"equation": "O–H* + butanal → O–(butanal·H)*", "note": "By r²SCAN+rVV10 at 150 °C its product mostly falls back, so its rate rests on the assumed further step, and would be higher if that is quicker.", "vibrations": "calculated and estimated", "over_its_transition_state_from_the_bound_molecule": {"log10_prefactor_per_second_at_250_C": 10.6, "log10_rate_constant_per_second": {"rev-vdW-DF2": [4.4, 5.6, 6.4], "optB88-vdW": [2.2, 3.8, 4.9, 5.7], "HSE06-D3(BJ)": [3.5, 4.9, 5.8, 6.5], "ωB97M-V": [0.9, 2.8, 4.9]}}, "log10_rate_per_site_per_second_if_it_were_the_only_reaction": {"r²SCAN+rVV10": [-6.0, -7.2, -8.2, -9.0], "rev-vdW-DF2": [-7.9, -9.0, -9.7, -10.2], "optB88-vdW": [-7.6, -8.5, -9.3, -9.9], "HSE06-D3(BJ)": [-6.0, -7.3, -8.3, -9.0], "ωB97M-V": [-8.1, -8.6, -9.4, -10.0], "spread": [2.1, 1.8, 1.5, 1.2]}}]}, "run_times": ["relaxations with a learned potential, and not DFT, 2 runs (118 atoms): 3 to 46 s each on one shared H100.", "anneals by molecular dynamics, and relaxations with a learned potential, and not DFT, 5 runs (118 atoms): 33 to 88 s each on one shared H100.", "search for poses with the learned potential PET-MAD-S 1.6.0 and D3 (118 atoms): 1,274 s on 16 vCPUs (AMD EPYC).", "r²SCAN+rVV10 relaxation in our DFT code, with the learned potential PET-MAD choosing the steps, 16 runs (105 to 118 atoms): 46 to 172 s each on 16 vCPUs (AMD EPYC).", "r²SCAN+rVV10 single point in our DFT code, with a search for lower electronic states, 20 runs (105 to 118 atoms): 84 to 225 s each on 16 vCPUs (AMD EPYC, Intel Xeon).", "r²SCAN+rVV10 relaxation of a molecule in our DFT code, with the learned potential PET-MAD choosing the steps (13 atoms): 31 s on 8 vCPUs (AMD EPYC).", "r²SCAN+rVV10 single point of a molecule in our DFT code, with a search for lower electronic states (13 atoms): 35 s on 8 vCPUs (AMD EPYC).", "search for the step's paths with the learned potential PET-MAD and D3(BJ), 3 runs (118 atoms): 3,083 to 5,375 s each on 16 vCPUs (AMD EPYC).", "first guesses at the step's saddles with the learned potential PET-MAD and D3(BJ), 3 runs (118 atoms): 261 to 305 s each on 16 vCPUs (AMD EPYC, Intel Xeon).", "searches for saddles and their ends with a learned potential, and not DFT, 9 runs (118 atoms): 26 to 317 s each on one shared H100.", "checks of the proposed structures with the learned potential PET-MAD and D3(BJ), 3 runs (118 atoms): 173 to 304 s each on 8 vCPUs (AMD EPYC).", "r²SCAN+rVV10 search for saddles and their ends in our DFT code, with the learned potential PET-MAD choosing the steps, 5 runs (118 atoms): 805 to 2,892 s each on 16 vCPUs (AMD EPYC).", "rev-vdW-DF2 single point of a molecule in our DFT code, with a search for lower electronic states (13 atoms): 27 s on 8 vCPUs (AMD EPYC).", "optB88-vdW single point of a molecule in our DFT code, with a search for lower electronic states (13 atoms): 20 s on 8 vCPUs (AMD EPYC).", "HSE06-D3(BJ) single point of a molecule in our DFT code, with a search for lower electronic states (13 atoms): 37 s on 8 vCPUs (AMD EPYC).", "ωB97M-V single point of a molecule in our DFT code, with a search for lower electronic states (13 atoms): 95 s on 8 vCPUs (AMD EPYC).", "rev-vdW-DF2 single point in our DFT code, with a search for lower electronic states, 4 runs (105 to 118 atoms): 45 to 147 s each on 16 vCPUs (AMD EPYC).", "optB88-vdW single point in our DFT code, with a search for lower electronic states, 4 runs (105 to 118 atoms): 52 to 92 s each on 16 vCPUs (AMD EPYC).", "HSE06-D3(BJ) single point in our DFT code, with a search for lower electronic states, 3 runs (105 to 118 atoms): 18 to 24 s each on one H200.", "ωB97M-V single point in our DFT code, with a search for lower electronic states, 4 runs (105 to 118 atoms): 39 to 47 s each on one H200.", "rev-vdW-DF2 single points on 3 structures in our DFT code, with a search for lower electronic states, 3 runs (118 atoms): 167 to 193 s each on 16 vCPUs (AMD EPYC).", "optB88-vdW single points on 3 structures in our DFT code, with a search for lower electronic states, 3 runs (118 atoms): 219 to 459 s each on 16 vCPUs (AMD EPYC, Intel Xeon).", "HSE06-D3(BJ) single points on 3 structures in our DFT code, with a search for lower electronic states, 3 runs (118 atoms): 54 to 56 s each on one H200.", "ωB97M-V single points on 3 structures in our DFT code, with a search for lower electronic states, 3 runs (118 atoms): 133 to 157 s each on one H200.", "r²SCAN+rVV10 force constants by finite differences in our DFT code, 11 runs (105 to 118 atoms): 101 to 1,628 s each on 16 vCPUs (AMD EPYC).", "r²SCAN+rVV10 force constants by finite differences in our DFT code (13 atoms): 413 s on 8 vCPUs (AMD EPYC).", "HSE06-D3(BJ) single point in our DFT code, with a search for lower electronic states (118 atoms): 20 s on one H100."]}